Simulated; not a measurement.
{"material": "amorphous Si₇₆B₂₄ oxynitride with 76% N", "nominal_atomic_percent": {"B": 10.16, "N": 43.83, "O": 13.84, "Si": 32.17}, "how_its_cells_were_made": "The learned potential PET-MAD-S 1.6 cooled 6 melts of about 98 atoms (starting temperature 3700 to 4200 K) at 100 to 120 K/ps, with its pressure corrected to DFT's, to 45% of their starting temperature, and then to 300 K in a few ps. VASP, in r²SCAN+rVV10 without spin, then relaxed each glass's atoms and volume at 0 K. Springs kept the hot anions from pairing. So fast a quench leaves more disorder than a real glass has, and the composition may really crystallise or unmix.", "cell": "Number 3 of 6. One cell's values scatter about the glass's.", "atoms_in_the_cell": {"B": 10, "N": 42, "O": 14, "Si": 31}, "structure": {"method": "A learned potential's quench, last relaxed in r²SCAN+rVV10 by our DFT code.", "cubic_cell_side_angstrom": 10.15, "positions_angstrom": {"B": [[1.78, 6.72, 9.86], [3.64, 1.45, 4.2], [7.75, 7.3, 2.91], [6.2, 8.27, 4.54], [5.19, 5.27, 9.32], [9.43, 3.5, 2.81], [2.41, 9.23, 3.89], [2.65, 2.76, 2.13], [8.64, 3.46, 9.14], [7.02, 4.28, 2.69]], "N": [[6.26, 0.05, 8.99], [7.73, 6.46, 6.96], [7.9, 1.41, 4.61], [3.36, 1.62, 2.66], [9.6, 6.33, 4.86], [5.03, 7.54, 4.16], [5.04, 1.99, 4.71], [1.77, 5.45, 5.08], [3.99, 2.12, 8.24], [2.6, 4.66, 7.68], [0.49, 0.69, 5.9], [1.44, 10.13, 8.56], [0.09, 5.37, 7.4], [5.84, 9.4, 5.38], [2.9, 4.13, 2.62], [10.07, 3.75, 9.5], [6.88, 3.9, 5.78], [2.31, 9.06, 2.47], [1.03, 2.46, 7.47], [8.16, 3.84, 3.41], [4.21, 4.49, 10.03], [5.77, 4.62, 3.36], [6.54, 1.37, 6.98], [9.84, 3.46, 5.43], [5.28, 4.82, 7.92], [8.55, 6.59, 9.93], [2.41, 2.53, 4.8], [0.1, 8.92, 0.66], [5.78, 1.37, 1.08], [7.85, 2.28, 9.46], [4.78, 9.28, 1.38], [3.97, 6.54, 1.94], [6.8, 6.6, 2.13], [4.1, 4.69, 5.29], [1.8, 5.46, 0.38], [1.47, 8.39, 4.77], [7.98, 4.48, 8.42], [7.14, 4.11, 1.2], [2.62, 7.88, 0.03], [7.5, 7.78, 4.25], [9.84, 9.77, 3.42], [3.34, 10.02, 4.63]], "O": [[8.89, 7.64, 2.24], [3.96, 9.94, 7.74], [5.97, 6.24, 9.81], [1.82, 2.8, 1.0], [9.22, 8.65, 6.07], [0.96, 6.99, 2.65], [0.85, 7.27, 8.92], [8.16, 1.42, 1.81], [10.03, 2.29, 3.11], [10.03, 4.4, 2.0], [9.01, 0.41, 8.05], [3.17, 0.72, 0.15], [3.59, 7.33, 6.33], [7.51, 9.05, 0.71]], "Si": [[4.18, 0.8, 1.44], [5.2, 0.86, 7.9], [6.34, 0.95, 5.32], [1.02, 2.29, 5.7], [0.12, 9.44, 5.08], [8.41, 7.31, 5.61], [1.26, 8.76, 9.56], [8.77, 8.06, 0.64], [0.35, 0.87, 7.61], [0.97, 6.84, 4.24], [4.22, 8.64, 5.32], [0.97, 4.07, 8.1], [0.81, 4.09, 0.72], [3.48, 8.17, 1.49], [7.15, 2.36, 0.87], [0.59, 8.65, 2.31], [7.54, 1.01, 8.36], [5.3, 6.28, 3.0], [8.92, 1.06, 3.19], [2.78, 4.13, 4.32], [6.85, 4.88, 7.19], [5.43, 3.72, 4.81], [8.2, 3.12, 4.96], [3.29, 5.15, 1.23], [2.97, 0.75, 8.7], [7.19, 5.77, 0.63], [0.1, 5.08, 5.76], [6.14, 9.87, 0.5], [3.94, 3.81, 8.41], [3.19, 5.71, 6.33], [8.84, 5.97, 8.28]]}}, "density": {"method": "The volume that VASP's r²SCAN+rVV10 gave after the learned potential's quench.", "known_error": "It was 4% from the measured density (root mean square) in 45 oxide glasses and dense films.", "g_per_cm3": 2.84}, "thermal_conductivity": {"method": "Calculated by the harmonic theory of Allen and Feldman, in r²SCAN+rVV10 without spin, by our plane-wave PAW DFT code. That relaxed the cell's atoms again at its volume, to 0.003 eV/Å, and found its force constants by perturbation theory, at 500 eV and Γ. They were interpolated to 4×4×4 wavevectors, with the long-ranged forces of the Born charges. A mode's diffusivity sums its couplings to the others by the heat flux, and we gave that sum's delta function a Gaussian's standard deviation of 2 meV, which is four spacings of the lower half of the modes. The modes have Bose–Einstein statistics, and the structure is frozen at every temperature. Anharmonicity, the long free paths of sound waves, any electrons' heat and a film's interfaces are left out.", "known_error": "It usually reads low, and it failed its check on films. For about 55 bulk oxide glasses at room temperature, it gave a median 0.8 of the measured value, and 0.65 to 1.1 for eight in ten. About a quarter of those were measured as diffusivities, which we multiplied by our own heat capacities. For 19 oxide and nitride films the median was 0.8 too, but that range was 0.5 to 1.6, and it predicted the changes between one laboratory's films no better than assuming none. In–Zn and In–Ga–Zn oxides read 0.45 to 0.75, and no oxide of Hf or Zr could be checked. Other temperatures are nearly unchecked, and the cold values can be much lower still, as Si₃N₄'s was at 100 K.", "cautions": ["Some of these results are doubtful; see the notes after them."], "at_300_k_w_per_m_k": 1.27, "along_x_y_and_z_at_300_k_w_per_m_k": [1.38, 1.28, 1.15], "by_temperature_w_per_m_k": {"100 K": 0.454, "150 K": 0.738, "200 K": 0.964, "250 K": 1.14, "300 K": 1.27, "400 K": 1.45, "500 K": 1.56, "600 K": 1.63}, "notes_on_the_results": {"cautions": ["In this cell, halving or doubling the Gaussian changes the value at 100 K by 14%."]}}, "dielectric_response": {"method": "Perturbation theory in r²SCAN+rVV10 by our DFT code, on a shifted 2×2×2 mesh, with the ions' part from the harmonic modes at Γ. One soft mode can dominate that part in a cell.", "known_error": "These weren't themselves checked against measurements. In 356 oxide cells both constants were a median 2% above those of a method in VASP, whose static constant erred by about 25% against measured oxides. That one was 1.6 to 1.8 times too high for five of nine films with much La or Zr, and only 0.4 to 0.6 of the four highest measured constants, those of Nb₂O₅, SrTa₂O₆, LaLuO₃ and a bismuth borate.", "electronic_dielectric_constant": 3.65, "static_dielectric_constant": 7.13, "mean_born_charges_e": {"B": 2.1, "N": -2.3, "O": -1.91, "Si": 3.3}}, "run_times": ["r²SCAN+rVV10 relaxation, perturbation theory with a field and Allen–Feldman sums in our DFT code (97 atoms): 349 s on 16 vCPUs (AMD EPYC)."]}